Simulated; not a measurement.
{"formula": "Pd2AgSi4", "space_group": "R-3m", "property": "relaxed structure and formation energy", "method": {"name": "r²SCAN", "program": "dft", "known_error": "On alloys and other crystals with few anions or none in our tests, it missed measured formation enthalpies by 0.05 eV per atom and volumes by 1.5% on average. Its competing phases and elements may have used any of our builds. Put on one zero, their energies agreed within 0.13 meV per atom in nine of ten, but about one magnetic run in fifty ended in another state."}, "notes": ["A learned potential took the relaxation's first steps, and DFT finished it. No distortion of lower symmetry was looked for, except any that an order of spins or orbitals brings, so the crystal may be unstable against one.", "The hull is built from a list of measured and predicted phases of these elements, in the same method. Most of those were relaxed by a learned potential and then loosely by DFT, which in a few left the potential's cell as it was.", "In our tests the cohesive energies of 22 transition metals missed by 0.4 eV per atom on average, and a compound carries its elements' errors in proportion.", "The states at the Fermi level are averaged over about 0.1 eV.", "A label such as Si1 counts that element's sites, in the structure's order.", "The formation energy is relative to fcc Pd (ferromagnetic in r²SCAN, unlike the real metal; the moments lower that metal by about 10 meV per Pd atom), fcc Ag and diamond Si.", "Our list of phases has no other structure of this formula, so none was compared."], "structure": {"cell": {"a": 3.949, "c": 25.867}, "sites": [["Pd", "6c", 0, 0, 0.1034], ["Ag", "3a", 0, 0, 0], ["Si", "6c", 0, 0, 0.1977], ["Si", "6c", 0, 0, 0.3966]], "relaxed_in": "r²SCAN", "before_relaxation": {"source": "a guess, made by putting other elements into a known structure and scaling its cell", "space_group": "R-3m", "cell": {"a": 3.993, "c": 25.403}, "sites": [["Pd", "6c", 0, 0, 0.1009], ["Ag", "3a", 0, 0, 0], ["Si", "6c", 0, 0, 0.1989], ["Si", "6c", 0, 0, 0.3926]]}}, "values": {"formation_energy_eV_per_atom": -0.07, "energy_above_hull_meV_per_atom": 223, "cohesive_energy_eV_per_atom": 4.32, "band_gap_eV": 0.0, "states_at_fermi_level_per_eV_per_atom": 0.33, "unenhanced_sommerfeld_coefficient_mJ_per_K2_per_mol_of_atoms": 0.77, "density_g_per_cm3": 6.18, "volume_Å3_per_atom": 16.63, "magnetic_order": "none", "dimensions_of_bonding": 3, "is_polar": false, "nearest_neighbours_Å": {"Pd–Si": 2.43, "Pd–Ag": 2.67}, "neighbours": {"Pd": "7 Si (3 at 2.43, 1 at 2.44 and 3 at 2.51 Å) and 1 Ag at 2.67 Å", "Ag": "2 Pd at 2.67 Å and 6 Si at 2.81 Å", "Si1": "4 Pd (3 at 2.43 and 1 at 2.44 Å) and 6 Si (3 at 2.79 and 3 at 2.95 Å)", "Si2": "3 Pd at 2.51 Å, 3 Ag at 2.81 Å and 3 Si at 2.95 Å"}, "shortest_distances_of_other_pairs_Å": {"Pd–Pd": 3.95, "Ag–Ag": 3.95}, "lowest_mixture_of_other_formulas": [{"formula": "Pd2Si", "space_group": "P-62m", "share_of_atoms": 0.429, "formation_energy_eV_per_atom": -0.683, "structure_is_from": "the Materials Project"}, {"formula": "Si", "share_of_atoms": 0.429}, {"formula": "Ag", "share_of_atoms": 0.143}], "energy_above_that_mixture_meV_per_atom": 223}, "notes_on_the_results": {"notes": ["No lower state came from starting with parallel spins."]}, "run_times": {"relaxation_and_ground_state": ["The learned potential PET-MAD, first guess at the structure, which DFT may not use (7 atoms): 16 s on 4 vCPUs (AMD EPYC).", "r²SCAN single point, 5 runs (7 atoms): from 8 s (100 k-points, spin-polarised) to 14 s (338 k-points, spin-polarised, light settings) on 4 vCPUs (AMD EPYC), summing to 51 s.", "r²SCAN relaxation (7 atoms, 392 k-points, 6 steps): 15 s on 4 vCPUs (AMD EPYC).", "r²SCAN relaxation (7 atoms, 800 k-points, 5 steps): 9 s on 16 vCPUs (AMD EPYC).", "r²SCAN single point with band energies (7 atoms, 400 k-points, bands at 276 k-points): 7 s on 16 vCPUs (AMD EPYC).", "Together these used 9.7 vCPU-minutes."]}}